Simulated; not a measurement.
{"material": "amorphous Sr₂Y₂O₅ on 4H-SiC", "family": "amorphous insulators on GaN and silicon carbide", "design": {"channel": "4H-SiC", "host": "Y", "guest": "Sr", "share": 0.5, "nitrogen": 0}, "what": "one periodic stack of amorphous Sr₂Y₂O₅ and 4H-SiC(0001), with two interfaces", "formula": "Sr20Y20C120H24O62Si120", "method": "Quenched from the melt with the learned potential PET-MAD, and partly relaxed in r²SCAN with the channel's inner planes held. The barriers use this stack's line-up, HSE06 edges for the channel, and dielectric-dependent PBE0 edges for the vibrating glass. The channel is two mirrored halves, whose backs are capped with hydrogen and face each other across a gap.", "check_against_measurements": {"summary": "Barriers for holes were compared with 18 photoemission values from three groups, mostly of simple oxides on GaN. A change of insulator within one group's values was 0.63 eV off, against 1.03 eV for predicting no change, but among the metal oxides alone it was hardly better than predicting no change. Barriers for electrons failed the same check (1.6 eV off, no better than no change), and oxynitrides, the interface's own dipole and the other properties are unchecked.", "properties": {"barrier for holes": {"bar": "missed, with an error in a change of 0.63 eV, where 0.5 was allowed and predicting no change gives 1.03", "least_change_taken_as_resolved": "0.65 eV"}}, "failed": {"barrier for electrons": "an error in a change of 1.63 eV, against a bar of 0.50 and 1.60 for predicting no change"}}, "known_limit": "Against 12 measured cases on GaN and SiC, ten of this method's conduction edges were within about 0.8 eV, as often high as low. MgO's was about 3 eV too low, and that of an oxide of Al and Ti 1.5 eV too high. So a change in the barrier for electrons between insulators was no better than predicting none.", "caveats": ["By our own rule, a cell is partly crystallised if its cations' strongest Bragg peak is over half a perfect crystal's. Glassy ones have 0.15 to 0.4 of it, and some lie between.", "The hybrid's gaps of these glasses can miss those of real films by about 2 eV either way. Silica's is 9.9 eV against a measured 8.9 (Afanas'ev and Stesmans, 2000), and MgO's barriers on GaN are 2.3 eV for holes and 0.1 for electrons, against a measured 1.2 and 2.8 (Supardan and colleagues, 2019)."], "quench_ps": 13.8, "partly_crystallised": false, "strongest_bragg_peak_of_the_cations": 0.44, "barriers_ev": {"electrons": 0.734, "holes": 1.236}, "r2scan_gap_at_one_k_point_ev": 1.14, "largest_force_left_ev_angstrom": 0.227, "structure_from_learned_potential": {"lattice_angstrom": [[9.228, 5.328, 0.0], [-9.228, 5.328, 0.0], [0.0, 0.0, 48.151]], "sites_fractional": [["Si", 0.9979, 0.5009, 0.5704], ["Si", 0.1668, 0.8332, 0.571], ["Si", 0.0007, 0.0063, 0.5612], ["Si", 0.1701, 0.3401, 0.5725], ["Si", 0.3385, 0.6716, 0.5719], ["Si", 0.3336, 0.1656, 0.5692], ["Si", 0.5031, 0.5064, 0.5704], ["Si", 0.6762, 0.839, 0.5695], ["Si", 0.4973, 0.0034, 0.5723], ["Si", 0.6615, 0.3363, 0.5707], ["Si", 0.8313, 0.6655, 0.5596], ["Si", 0.8325, 0.1734, 0.5728], ["C", 0.1673, 0.6682, 0.5574], ["C", 0.3311, 0.9983, 0.5563], ["C", 0.1687, 0.1714, 0.5563], ["C", 0.3352, 0.5038, 0.5572], ["C", 0.5057, 0.8386, 0.5578], ["C", 0.4977, 0.3361, 0.5563], ["C", 0.6675, 0.6702, 0.5546], ["C", 0.8353, 0.0081, 0.5557], ["C", 0.6654, 0.1699, 0.5579], ["C", 0.8319, 0.4991, 0.5553], ["C", 0.0003, 0.8359, 0.5563], ["C", 0.0009, 0.3352, 0.5577], ["Si", 0.1679, 0.6669, 0.5179], ["Si", 0.334, 0.9993, 0.5174], ["Si", 0.1677, 0.1689, 0.5164], ["Si", 0.3329, 0.5006, 0.5179], ["Si", 0.5005, 0.8344, 0.5181], ["Si", 0.4994, 0.3333, 0.5173], ["Si", 0.665, 0.6665, 0.5157], ["Si", 0.8327, 0.0024, 0.5163], ["Si", 0.666, 0.167, 0.5182], ["Si", 0.8327, 0.4982, 0.516], ["Si", 0.0012, 0.8339, 0.5155], ["Si", 0.0005, 0.3339, 0.5181], ["C", 0.1667, 0.5, 0.5039], ["C", 0.3333, 0.8333, 0.5039], ["C", 0.1667, 1.0, 0.5039], ["C", 0.3333, 0.3333, 0.5039], ["C", 0.5, 0.6667, 0.5039], ["C", 0.5, 0.1667, 0.5039], ["C", 0.6667, 0.5, 0.5039], ["C", 0.8333, 0.8333, 0.5039], ["C", 0.6667, 1.0, 0.5039], ["C", 0.8333, 0.3333, 0.5039], ["C", 0.0, 0.6667, 0.5039], ["C", 0.0, 0.1667, 0.5039], ["Si", 0.1667, 0.5, 0.4645], ["Si", 0.3333, 0.8333, 0.4645], ["Si", 0.1667, 1.0, 0.4645], ["Si", 0.3333, 0.3333, 0.4645], ["Si", 0.5, 0.6667, 0.4645], ["Si", 0.5, 0.1667, 0.4645], ["Si", 0.6667, 0.5, 0.4645], ["Si", 0.8333, 0.8333, 0.4645], ["Si", 0.6667, 1.0, 0.4645], ["Si", 0.8333, 0.3333, 0.4645], ["Si", 0.0, 0.6667, 0.4645], ["Si", 0.0, 0.1667, 0.4645], ["C", 0.1667, 0.6667, 0.4514], ["C", 0.3333, 0.0, 0.4514], ["C", 0.1667, 0.1667, 0.4514], ["C", 0.3333, 0.5, 0.4514], ["C", 0.5, 0.8333, 0.4514], ["C", 0.5, 0.3333, 0.4514], ["C", 0.6667, 0.6667, 0.4514], ["C", 0.8333, 0.0, 0.4514], ["C", 0.6667, 0.1667, 0.4514], ["C", 0.8333, 0.5, 0.4514], ["C", 0.0, 0.8333, 0.4514], ["C", 0.0, 0.3333, 0.4514], ["Si", 0.1667, 0.6667, 0.4122], ["Si", 0.3333, 0.0, 0.4122], ["Si", 0.1667, 0.1667, 0.4122], ["Si", 0.3333, 0.5, 0.4122], ["Si", 0.5, 0.8333, 0.4122], ["Si", 0.5, 0.3333, 0.4122], ["Si", 0.6667, 0.6667, 0.4122], ["Si", 0.8333, 0.0, 0.4122], ["Si", 0.6667, 0.1667, 0.4122], ["Si", 0.8333, 0.5, 0.4122], ["Si", 0.0, 0.8333, 0.4122], ["Si", 0.0, 0.3333, 0.4122], ["C", 1.0, 0.5, 0.3993], ["C", 0.1667, 0.8333, 0.3993], ["C", 0.0, 0.0, 0.3993], ["C", 0.1667, 0.3333, 0.3993], ["C", 0.3333, 0.6667, 0.3993], ["C", 0.3333, 0.1667, 0.3993], ["C", 0.5, 0.5, 0.3993], ["C", 0.6667, 0.8333, 0.3993], ["C", 0.5, 1.0, 0.3993], ["C", 0.6667, 0.3333, 0.3993], ["C", 0.8333, 0.6667, 0.3993], ["C", 0.8333, 0.1667, 0.3993], ["Si", 1.0, 0.5, 0.36], ["Si", 0.1667, 0.8333, 0.36], ["Si", 0.0, 0.0, 0.36], ["Si", 0.1667, 0.3333, 0.36], ["Si", 0.3333, 0.6667, 0.36], ["Si", 0.3333, 0.1667, 0.36], ["Si", 0.5, 0.5, 0.36], ["Si", 0.6667, 0.8333, 0.36], ["Si", 0.5, 1.0, 0.36], ["Si", 0.6667, 0.3333, 0.36], ["Si", 0.8333, 0.6667, 0.36], ["Si", 0.8333, 0.1667, 0.36], ["C", 0.1667, 0.6667, 0.3469], ["C", 0.3333, 0.0, 0.3469], ["C", 0.1667, 0.1667, 0.3469], ["C", 0.3333, 0.5, 0.3469], ["C", 0.5, 0.8333, 0.3469], ["C", 0.5, 0.3333, 0.3469], ["C", 0.6667, 0.6667, 0.3469], ["C", 0.8333, 0.0, 0.3469], ["C", 0.6667, 0.1667, 0.3469], ["C", 0.8333, 0.5, 0.3469], ["C", 0.0, 0.8333, 0.3469], ["C", 0.0, 0.3333, 0.3469], ["H", 0.1667, 0.6667, 0.3246], ["H", 0.3333, 0.0, 0.3246], ["H", 0.1667, 0.1667, 0.3246], ["H", 0.3333, 0.5, 0.3246], ["H", 0.5, 0.8333, 0.3246], ["H", 0.5, 0.3333, 0.3246], ["H", 0.6667, 0.6667, 0.3246], ["H", 0.8333, 0.0, 0.3246], ["H", 0.6667, 0.1667, 0.3246], ["H", 0.8333, 0.5, 0.3246], ["H", 0.0, 0.8333, 0.3246], ["H", 0.0, 0.3333, 0.3246], ["Si", 0.0033, 0.5032, 0.9988], ["Si", 0.169, 0.8354, 0.9989], ["Si", 0.9985, 0.9956, 0.0003], ["Si", 0.1695, 0.3342, 0.9982], ["Si", 0.3342, 0.6694, 0.9991], ["Si", 0.3349, 0.167, 0.999], ["Si", 0.5029, 0.505, 0.0002], ["Si", 0.6697, 0.8412, 0.0002], ["Si", 0.5055, 0.005, 0.9983], ["Si", 0.671, 0.3355, 0.0055], ["Si", 0.8335, 0.6662, 0.9995], ["Si", 0.8417, 0.1697, 0.0012], ["C", 0.1676, 0.6684, 0.0127], ["C", 0.3377, 0.0028, 0.0122], ["C", 0.1681, 0.1673, 0.0121], ["C", 0.3337, 0.5007, 0.0125], ["C", 0.5008, 0.8372, 0.0127], ["C", 0.5014, 0.3349, 0.0131], ["C", 0.6692, 0.6713, 0.013], ["C", 0.8367, 0.0024, 0.0142], ["C", 0.6712, 0.1674, 0.0134], ["C", 0.8375, 0.5025, 0.0136], ["C", 0.0009, 0.8314, 0.0132], ["C", 0.006, 0.3381, 0.0127], ["Si", 0.1668, 0.6669, 0.0518], ["Si", 0.3338, 1.0, 0.0517], ["Si", 0.1668, 0.1669, 0.0517], ["Si", 0.3328, 0.5001, 0.0518], ["Si", 0.4995, 0.8339, 0.0519], ["Si", 0.4996, 0.3334, 0.0527], ["Si", 0.6672, 0.668, 0.0521], ["Si", 0.8341, 0.0002, 0.0527], ["Si", 0.667, 0.166, 0.0529], ["Si", 0.8347, 0.501, 0.0529], ["Si", 0.0001, 0.8329, 0.0521], ["Si", 0.0021, 0.3347, 0.052], ["C", 0.1667, 0.5, 0.0653], ["C", 0.3333, 0.8333, 0.0653], ["C", 0.1667, 1.0, 0.0653], ["C", 0.3333, 0.3333, 0.0653], ["C", 0.5, 0.6667, 0.0653], ["C", 0.5, 0.1667, 0.0653], ["C", 0.6667, 0.5, 0.0653], ["C", 0.8333, 0.8333, 0.0653], ["C", 0.6667, 1.0, 0.0653], ["C", 0.8333, 0.3333, 0.0653], ["C", 0.0, 0.6667, 0.0653], ["C", 0.0, 0.1667, 0.0653], ["Si", 0.1667, 0.5, 0.1046], ["Si", 0.3333, 0.8333, 0.1046], ["Si", 0.1667, 1.0, 0.1046], ["Si", 0.3333, 0.3333, 0.1046], ["Si", 0.5, 0.6667, 0.1046], ["Si", 0.5, 0.1667, 0.1046], ["Si", 0.6667, 0.5, 0.1046], ["Si", 0.8333, 0.8333, 0.1046], ["Si", 0.6667, 1.0, 0.1046], ["Si", 0.8333, 0.3333, 0.1046], ["Si", 0.0, 0.6667, 0.1046], ["Si", 0.0, 0.1667, 0.1046], ["C", 0.1667, 0.6667, 0.1177], ["C", 0.3333, 0.0, 0.1177], ["C", 0.1667, 0.1667, 0.1177], ["C", 0.3333, 0.5, 0.1177], ["C", 0.5, 0.8333, 0.1177], ["C", 0.5, 0.3333, 0.1177], ["C", 0.6667, 0.6667, 0.1177], ["C", 0.8333, 0.0, 0.1177], ["C", 0.6667, 0.1667, 0.1177], ["C", 0.8333, 0.5, 0.1177], ["C", 0.0, 0.8333, 0.1177], ["C", 0.0, 0.3333, 0.1177], ["Si", 0.1667, 0.6667, 0.1569], ["Si", 0.3333, 0.0, 0.1569], ["Si", 0.1667, 0.1667, 0.1569], ["Si", 0.3333, 0.5, 0.1569], ["Si", 0.5, 0.8333, 0.1569], ["Si", 0.5, 0.3333, 0.1569], ["Si", 0.6667, 0.6667, 0.1569], ["Si", 0.8333, 0.0, 0.1569], ["Si", 0.6667, 0.1667, 0.1569], ["Si", 0.8333, 0.5, 0.1569], ["Si", 0.0, 0.8333, 0.1569], ["Si", 0.0, 0.3333, 0.1569], ["C", 1.0, 0.5, 0.1698], ["C", 0.1667, 0.8333, 0.1698], ["C", 0.0, 0.0, 0.1698], ["C", 0.1667, 0.3333, 0.1698], ["C", 0.3333, 0.6667, 0.1698], ["C", 0.3333, 0.1667, 0.1698], ["C", 0.5, 0.5, 0.1698], ["C", 0.6667, 0.8333, 0.1698], ["C", 0.5, 1.0, 0.1698], ["C", 0.6667, 0.3333, 0.1698], ["C", 0.8333, 0.6667, 0.1698], ["C", 0.8333, 0.1667, 0.1698], ["Si", 1.0, 0.5, 0.2092], ["Si", 0.1667, 0.8333, 0.2092], ["Si", 0.0, 0.0, 0.2092], ["Si", 0.1667, 0.3333, 0.2092], ["Si", 0.3333, 0.6667, 0.2092], ["Si", 0.3333, 0.1667, 0.2092], ["Si", 0.5, 0.5, 0.2092], ["Si", 0.6667, 0.8333, 0.2092], ["Si", 0.5, 1.0, 0.2092], ["Si", 0.6667, 0.3333, 0.2092], ["Si", 0.8333, 0.6667, 0.2092], ["Si", 0.8333, 0.1667, 0.2092], ["C", 0.1667, 0.6667, 0.2223], ["C", 0.3333, 0.0, 0.2223], ["C", 0.1667, 0.1667, 0.2223], ["C", 0.3333, 0.5, 0.2223], ["C", 0.5, 0.8333, 0.2223], ["C", 0.5, 0.3333, 0.2223], ["C", 0.6667, 0.6667, 0.2223], ["C", 0.8333, 0.0, 0.2223], ["C", 0.6667, 0.1667, 0.2223], ["C", 0.8333, 0.5, 0.2223], ["C", 0.0, 0.8333, 0.2223], ["C", 0.0, 0.3333, 0.2223], ["H", 0.1667, 0.6667, 0.2445], ["H", 0.3333, 0.0, 0.2445], ["H", 0.1667, 0.1667, 0.2445], ["H", 0.3333, 0.5, 0.2445], ["H", 0.5, 0.8333, 0.2445], ["H", 0.5, 0.3333, 0.2445], ["H", 0.6667, 0.6667, 0.2445], ["H", 0.8333, 0.0, 0.2445], ["H", 0.6667, 0.1667, 0.2445], ["H", 0.8333, 0.5, 0.2445], ["H", 0.0, 0.8333, 0.2445], ["H", 0.0, 0.3333, 0.2445], ["O", 0.3618, 0.4867, 0.7848], ["O", 0.8472, 0.9174, 0.8433], ["O", 0.3465, 0.6807, 0.6052], ["Sr", 0.1771, 0.1546, 0.7086], ["Y", 0.1473, 0.1164, 0.9388], ["O", 0.1399, 0.8991, 0.8388], ["O", 0.9198, 0.6092, 0.6543], ["O", 0.9403, 0.0978, 0.9138], ["O", 0.3322, 0.669, 0.9657], ["O", 0.4828, 0.2767, 0.8519], ["O", 0.7566, 0.2033, 0.8396], ["O", 0.9943, 0.5008, 0.9649], ["O", 0.3399, 0.1737, 0.9651], ["Sr", 0.6828, 0.7011, 0.9361], ["Y", 0.2899, 0.9894, 0.6344], ["O", 0.167, 0.3296, 0.9631], ["O", 0.1166, 0.3216, 0.7388], ["O", 0.4922, 0.6991, 0.7075], ["Y", 0.9888, 0.345, 0.7057], ["Sr", 0.6049, 0.5505, 0.6951], ["O", 0.7894, 0.2803, 0.7283], ["Y", 0.8753, 0.8169, 0.747], ["Y", 0.0263, 0.723, 0.6921], ["O", 0.8278, 0.166, 0.6062], ["O", 0.9471, 0.1231, 0.6899], ["Sr", 0.5751, 0.3176, 0.9414], ["O", 0.1777, 0.9861, 0.9067], ["O", 0.5632, 0.9805, 0.6803], ["Sr", 0.8333, 0.4895, 0.7556], ["Y", 0.1387, 0.421, 0.7777], ["Y", 0.3306, 0.6698, 0.8739], ["Sr", 0.6297, 0.948, 0.8436], ["Sr", 0.6311, 0.5493, 0.8739], ["Sr", 0.2382, 0.9262, 0.7667], ["O", 0.0723, 0.2668, 0.8115], ["O", 0.1505, 0.1499, 0.8583], ["O", 0.7608, 0.2502, 0.9212], ["O", 0.8471, 0.7357, 0.8998], ["O", 0.6368, 0.8706, 0.7982], ["O", 0.618, 0.3638, 0.664], ["Y", 0.0306, 0.6696, 0.8253], ["Y", 0.0706, 0.0532, 0.815], ["O", 0.6777, 0.8655, 0.967], ["O", 0.4794, 0.0019, 0.6059], ["Sr", 0.1499, 0.6002, 0.6374], ["O", 0.7895, 0.5665, 0.8319], ["O", 0.094, 0.9106, 0.7272], ["O", 0.248, 0.8249, 0.6669], ["Sr", 0.5565, 0.86, 0.6328], ["Y", 0.3556, 0.5234, 0.9349], ["Sr", 0.5657, 0.1955, 0.7011], ["Y", 0.3655, 0.7987, 0.7036], ["O", 0.5341, 0.5363, 0.603], ["O", 0.3973, 0.9023, 0.875], ["O", 0.8305, 0.6418, 0.7185], ["Y", 0.6658, 0.3257, 0.8256], ["O", 0.9923, 0.9822, 0.9668], ["Y", 0.969, 0.9517, 0.881], ["O", 0.9714, 0.4967, 0.6031], ["O", 0.3219, 0.1549, 0.6022], ["O", 0.06, 0.5881, 0.7857], ["Y", 0.3087, 0.0518, 0.866], ["O", 0.2354, 0.1268, 0.6595], ["O", 0.1703, 0.4885, 0.9076], ["O", 0.2782, 0.1561, 0.7905], ["O", 0.1245, 0.5682, 0.8502], ["O", 0.5276, 0.026, 0.9642], ["O", 0.954, 0.8456, 0.7906], ["Sr", 0.6852, 0.0823, 0.7644], ["O", 0.4878, 0.4445, 0.9139], ["O", 0.8252, 0.647, 0.9662], ["O", 0.7145, 0.7789, 0.6637], ["Sr", 0.5069, 0.7186, 0.7584], ["O", 0.1437, 0.8301, 0.6043], ["Y", 0.7285, 0.9327, 0.6945], ["Sr", 0.007, 0.1725, 0.6398], ["O", 0.6731, 0.6137, 0.7702], ["O", 0.485, 0.7421, 0.9142], ["Sr", 0.3514, 0.8616, 0.9326], ["Sr", 0.4189, 0.3433, 0.634], ["Y", 0.7135, 0.0351, 0.9358], ["O", 0.5047, 0.5027, 0.9669], ["O", 0.7538, 0.92, 0.7393], ["Sr", 0.7807, 0.6856, 0.6264], ["O", 0.7177, 0.846, 0.6017], ["O", 0.1188, 0.6047, 0.7106], ["O", 0.6611, 0.3559, 0.6037], ["O", 0.484, 0.6314, 0.8507], ["Sr", 0.3303, 0.376, 0.8314], ["Y", 0.4554, 0.3517, 0.7676], ["Sr", 0.9987, 0.6985, 0.9322], ["O", 0.8519, 0.1742, 0.9677], ["Sr", 0.9942, 0.3027, 0.8568], ["O", 0.173, 0.839, 0.9655], ["Y", 0.8036, 0.3801, 0.6387], ["Y", 0.9844, 0.343, 0.935], ["O", 0.6239, 0.2939, 0.7821], ["Y", 0.7311, 0.7365, 0.8102], ["O", 0.4436, 0.3129, 0.7248], ["O", 0.1791, 0.3353, 0.6057], ["O", 0.4354, 0.9218, 0.7435], ["O", 0.9795, 0.3657, 0.6599]]}, "structure_after_r2scan": {"lattice_angstrom": [[9.228, 5.328, 0.0], [-9.228, 5.328, 0.0], [0.0, 0.0, 48.151]], "sites_fractional": [["Si", 0.9957, 0.4976, 0.5701], ["Si", 0.1639, 0.8306, 0.5708], ["Si", 0.9985, 0.0037, 0.5613], ["Si", 0.1663, 0.3351, 0.5722], ["Si", 0.3321, 0.6659, 0.5718], ["Si", 0.3319, 0.1614, 0.5693], ["Si", 0.4979, 0.5023, 0.5703], ["Si", 0.6775, 0.8367, 0.57], ["Si", 0.4957, 0.9992, 0.5725], ["Si", 0.6598, 0.3363, 0.5702], ["Si", 0.8303, 0.6637, 0.5592], ["Si", 0.8297, 0.1718, 0.5722], ["C", 0.1643, 0.6658, 0.5572], ["C", 0.3301, 0.9952, 0.5563], ["C", 0.1672, 0.168, 0.5563], ["C", 0.3313, 0.5004, 0.5571], ["C", 0.504, 0.8343, 0.5585], ["C", 0.4948, 0.3336, 0.5562], ["C", 0.6654, 0.6669, 0.555], ["C", 0.8335, 0.0064, 0.5557], ["C", 0.6625, 0.1681, 0.5579], ["C", 0.831, 0.498, 0.555], ["C", 0.9986, 0.8342, 0.5557], ["C", 0.9989, 0.3328, 0.5573], ["Si", 0.1676, 0.6665, 0.5179], ["Si", 0.334, 0.9985, 0.5175], ["Si", 0.1673, 0.1683, 0.5165], ["Si", 0.3321, 0.4997, 0.518], ["Si", 0.5006, 0.8337, 0.5184], ["Si", 0.4985, 0.3326, 0.5174], ["Si", 0.6646, 0.6658, 0.5158], ["Si", 0.8327, 0.0023, 0.5163], ["Si", 0.6653, 0.1667, 0.5183], ["Si", 0.8325, 0.4981, 0.5158], ["Si", 0.0011, 0.8338, 0.5152], ["Si", 0.0004, 0.3336, 0.5181], ["C", 0.1667, 0.5, 0.5039], ["C", 0.3333, 0.8333, 0.5039], ["C", 0.1667, 1.0, 0.5039], ["C", 0.3333, 0.3333, 0.5039], ["C", 0.5, 0.6667, 0.5039], ["C", 0.5, 0.1667, 0.5039], ["C", 0.6667, 0.5, 0.5039], ["C", 0.8333, 0.8333, 0.5039], ["C", 0.6667, 1.0, 0.5039], ["C", 0.8333, 0.3333, 0.5039], ["C", 0.0, 0.6667, 0.5039], ["C", 0.0, 0.1667, 0.5039], ["Si", 0.1667, 0.5, 0.4645], ["Si", 0.3333, 0.8333, 0.4645], ["Si", 0.1667, 1.0, 0.4645], ["Si", 0.3333, 0.3333, 0.4645], ["Si", 0.5, 0.6667, 0.4645], ["Si", 0.5, 0.1667, 0.4645], ["Si", 0.6667, 0.5, 0.4645], ["Si", 0.8333, 0.8333, 0.4645], ["Si", 0.6667, 1.0, 0.4645], ["Si", 0.8333, 0.3333, 0.4645], ["Si", 0.0, 0.6667, 0.4645], ["Si", 0.0, 0.1667, 0.4645], ["C", 0.1667, 0.6667, 0.4514], ["C", 0.3333, 0.0, 0.4514], ["C", 0.1667, 0.1667, 0.4514], ["C", 0.3333, 0.5, 0.4514], ["C", 0.5, 0.8333, 0.4514], ["C", 0.5, 0.3333, 0.4514], ["C", 0.6667, 0.6667, 0.4514], ["C", 0.8333, 0.0, 0.4514], ["C", 0.6667, 0.1667, 0.4514], ["C", 0.8333, 0.5, 0.4514], ["C", 0.0, 0.8333, 0.4514], ["C", 0.0, 0.3333, 0.4514], ["Si", 0.1667, 0.6667, 0.4122], ["Si", 0.3333, 0.0, 0.4122], ["Si", 0.1667, 0.1667, 0.4122], ["Si", 0.3333, 0.5, 0.4122], ["Si", 0.5, 0.8333, 0.4122], ["Si", 0.5, 0.3333, 0.4122], ["Si", 0.6667, 0.6667, 0.4122], ["Si", 0.8333, 0.0, 0.4122], ["Si", 0.6667, 0.1667, 0.4122], ["Si", 0.8333, 0.5, 0.4122], ["Si", 0.0, 0.8333, 0.4122], ["Si", 0.0, 0.3333, 0.4122], ["C", 1.0, 0.5, 0.3993], ["C", 0.1667, 0.8333, 0.3993], ["C", 0.0, 0.0, 0.3993], ["C", 0.1667, 0.3333, 0.3993], ["C", 0.3333, 0.6667, 0.3993], ["C", 0.3333, 0.1667, 0.3993], ["C", 0.5, 0.5, 0.3993], ["C", 0.6667, 0.8333, 0.3993], ["C", 0.5, 1.0, 0.3993], ["C", 0.6667, 0.3333, 0.3993], ["C", 0.8333, 0.6667, 0.3993], ["C", 0.8333, 0.1667, 0.3993], ["Si", 1.0, 0.5, 0.36], ["Si", 0.1667, 0.8333, 0.36], ["Si", 0.0, 0.0, 0.36], ["Si", 0.1667, 0.3333, 0.36], ["Si", 0.3333, 0.6667, 0.36], ["Si", 0.3333, 0.1667, 0.36], ["Si", 0.5, 0.5, 0.36], ["Si", 0.6667, 0.8333, 0.36], ["Si", 0.5, 1.0, 0.36], ["Si", 0.6667, 0.3333, 0.36], ["Si", 0.8333, 0.6667, 0.36], ["Si", 0.8333, 0.1667, 0.36], ["C", 0.1667, 0.6667, 0.3469], ["C", 0.3333, 0.0, 0.3469], ["C", 0.1667, 0.1667, 0.3469], ["C", 0.3333, 0.5, 0.3469], ["C", 0.5, 0.8333, 0.3469], ["C", 0.5, 0.3333, 0.3469], ["C", 0.6667, 0.6667, 0.3469], ["C", 0.8333, 0.0, 0.3469], ["C", 0.6667, 0.1667, 0.3469], ["C", 0.8333, 0.5, 0.3469], ["C", 0.0, 0.8333, 0.3469], ["C", 0.0, 0.3333, 0.3469], ["H", 0.1667, 0.6667, 0.3246], ["H", 0.3333, 0.0, 0.3246], ["H", 0.1667, 0.1667, 0.3246], ["H", 0.3333, 0.5, 0.3246], ["H", 0.5, 0.8333, 0.3246], ["H", 0.5, 0.3333, 0.3246], ["H", 0.6667, 0.6667, 0.3246], ["H", 0.8333, 0.0, 0.3246], ["H", 0.6667, 0.1667, 0.3246], ["H", 0.8333, 0.5, 0.3246], ["H", 0.0, 0.8333, 0.3246], ["H", 0.0, 0.3333, 0.3246], ["Si", 0.003, 0.5009, 0.9993], ["Si", 0.1687, 0.8319, 0.9983], ["Si", 0.9995, 0.9953, 0.9992], ["Si", 0.1675, 0.3303, 0.9982], ["Si", 0.3339, 0.665, 0.9991], ["Si", 0.3306, 0.1614, 0.9994], ["Si", 0.5044, 0.5038, 0.9994], ["Si", 0.6683, 0.8409, 0.0], ["Si", 0.5014, 0.0014, 0.9978], ["Si", 0.6709, 0.3338, 0.0089], ["Si", 0.8337, 0.6658, 0.9994], ["Si", 0.8414, 0.1677, 0.0011], ["C", 0.1678, 0.666, 0.0126], ["C", 0.3356, 0.9995, 0.0123], ["C", 0.1667, 0.1651, 0.0124], ["C", 0.3345, 0.4974, 0.0122], ["C", 0.4991, 0.8351, 0.0125], ["C", 0.5011, 0.3326, 0.0124], ["C", 0.6688, 0.6705, 0.0124], ["C", 0.8368, 0.0008, 0.0138], ["C", 0.6698, 0.1653, 0.0128], ["C", 0.8367, 0.5012, 0.0137], ["C", 0.0013, 0.8307, 0.0126], ["C", 0.0048, 0.3358, 0.0128], ["Si", 0.1671, 0.6665, 0.0517], ["Si", 0.333, 0.9987, 0.0516], ["Si", 0.1661, 0.1659, 0.0517], ["Si", 0.3332, 0.4996, 0.0516], ["Si", 0.4989, 0.8334, 0.0517], ["Si", 0.4992, 0.3331, 0.0529], ["Si", 0.6671, 0.6684, 0.0518], ["Si", 0.8346, 0.9999, 0.0523], ["Si", 0.6667, 0.1651, 0.0531], ["Si", 0.8351, 0.5013, 0.0533], ["Si", 0.0002, 0.833, 0.0517], ["Si", 0.0023, 0.3342, 0.052], ["C", 0.1667, 0.5, 0.0653], ["C", 0.3333, 0.8333, 0.0653], ["C", 0.1667, 1.0, 0.0653], ["C", 0.3333, 0.3333, 0.0653], ["C", 0.5, 0.6667, 0.0653], ["C", 0.5, 0.1667, 0.0653], ["C", 0.6667, 0.5, 0.0653], ["C", 0.8333, 0.8333, 0.0653], ["C", 0.6667, 1.0, 0.0653], ["C", 0.8333, 0.3333, 0.0653], ["C", 0.0, 0.6667, 0.0653], ["C", 0.0, 0.1667, 0.0653], ["Si", 0.1667, 0.5, 0.1046], ["Si", 0.3333, 0.8333, 0.1046], ["Si", 0.1667, 1.0, 0.1046], ["Si", 0.3333, 0.3333, 0.1046], ["Si", 0.5, 0.6667, 0.1046], ["Si", 0.5, 0.1667, 0.1046], ["Si", 0.6667, 0.5, 0.1046], ["Si", 0.8333, 0.8333, 0.1046], ["Si", 0.6667, 1.0, 0.1046], ["Si", 0.8333, 0.3333, 0.1046], ["Si", 0.0, 0.6667, 0.1046], ["Si", 0.0, 0.1667, 0.1046], ["C", 0.1667, 0.6667, 0.1177], ["C", 0.3333, 0.0, 0.1177], ["C", 0.1667, 0.1667, 0.1177], ["C", 0.3333, 0.5, 0.1177], ["C", 0.5, 0.8333, 0.1177], ["C", 0.5, 0.3333, 0.1177], ["C", 0.6667, 0.6667, 0.1177], ["C", 0.8333, 0.0, 0.1177], ["C", 0.6667, 0.1667, 0.1177], ["C", 0.8333, 0.5, 0.1177], ["C", 0.0, 0.8333, 0.1177], ["C", 0.0, 0.3333, 0.1177], ["Si", 0.1667, 0.6667, 0.1569], ["Si", 0.3333, 0.0, 0.1569], ["Si", 0.1667, 0.1667, 0.1569], ["Si", 0.3333, 0.5, 0.1569], ["Si", 0.5, 0.8333, 0.1569], ["Si", 0.5, 0.3333, 0.1569], ["Si", 0.6667, 0.6667, 0.1569], ["Si", 0.8333, 0.0, 0.1569], ["Si", 0.6667, 0.1667, 0.1569], ["Si", 0.8333, 0.5, 0.1569], ["Si", 0.0, 0.8333, 0.1569], ["Si", 0.0, 0.3333, 0.1569], ["C", 1.0, 0.5, 0.1698], ["C", 0.1667, 0.8333, 0.1698], ["C", 0.0, 0.0, 0.1698], ["C", 0.1667, 0.3333, 0.1698], ["C", 0.3333, 0.6667, 0.1698], ["C", 0.3333, 0.1667, 0.1698], ["C", 0.5, 0.5, 0.1698], ["C", 0.6667, 0.8333, 0.1698], ["C", 0.5, 1.0, 0.1698], ["C", 0.6667, 0.3333, 0.1698], ["C", 0.8333, 0.6667, 0.1698], ["C", 0.8333, 0.1667, 0.1698], ["Si", 1.0, 0.5, 0.2092], ["Si", 0.1667, 0.8333, 0.2092], ["Si", 0.0, 0.0, 0.2092], ["Si", 0.1667, 0.3333, 0.2092], ["Si", 0.3333, 0.6667, 0.2092], ["Si", 0.3333, 0.1667, 0.2092], ["Si", 0.5, 0.5, 0.2092], ["Si", 0.6667, 0.8333, 0.2092], ["Si", 0.5, 1.0, 0.2092], ["Si", 0.6667, 0.3333, 0.2092], ["Si", 0.8333, 0.6667, 0.2092], ["Si", 0.8333, 0.1667, 0.2092], ["C", 0.1667, 0.6667, 0.2223], ["C", 0.3333, 0.0, 0.2223], ["C", 0.1667, 0.1667, 0.2223], ["C", 0.3333, 0.5, 0.2223], ["C", 0.5, 0.8333, 0.2223], ["C", 0.5, 0.3333, 0.2223], ["C", 0.6667, 0.6667, 0.2223], ["C", 0.8333, 0.0, 0.2223], ["C", 0.6667, 0.1667, 0.2223], ["C", 0.8333, 0.5, 0.2223], ["C", 0.0, 0.8333, 0.2223], ["C", 0.0, 0.3333, 0.2223], ["H", 0.1667, 0.6667, 0.2445], ["H", 0.3333, 0.0, 0.2445], ["H", 0.1667, 0.1667, 0.2445], ["H", 0.3333, 0.5, 0.2445], ["H", 0.5, 0.8333, 0.2445], ["H", 0.5, 0.3333, 0.2445], ["H", 0.6667, 0.6667, 0.2445], ["H", 0.8333, 0.0, 0.2445], ["H", 0.6667, 0.1667, 0.2445], ["H", 0.8333, 0.5, 0.2445], ["H", 0.0, 0.8333, 0.2445], ["H", 0.0, 0.3333, 0.2445], ["O", 0.3275, 0.4287, 0.784], ["O", 0.8242, 0.8673, 0.8431], ["O", 0.3278, 0.6666, 0.6051], ["Sr", 0.1478, 0.1072, 0.7076], ["Y", 0.1592, 0.1119, 0.9359], ["O", 0.1328, 0.8503, 0.8352], ["O", 0.8925, 0.5667, 0.6546], ["O", 0.9137, 0.0669, 0.9113], ["O", 0.3338, 0.6573, 0.9657], ["O", 0.4518, 0.2297, 0.8506], ["O", 0.7214, 0.1461, 0.8403], ["O", 0.9909, 0.4979, 0.9655], ["O", 0.3334, 0.165, 0.9657], ["Sr", 0.6905, 0.7098, 0.9373], ["Y", 0.2838, 0.9743, 0.6349], ["O", 0.1608, 0.3225, 0.9633], ["O", 0.0853, 0.2704, 0.7369], ["O", 0.4673, 0.6444, 0.7072], ["Y", 0.9588, 0.2948, 0.7039], ["Sr", 0.5843, 0.4968, 0.6941], ["O", 0.7591, 0.225, 0.7271], ["Y", 0.8463, 0.7594, 0.7477], ["Y", 0.0024, 0.6798, 0.692], ["O", 0.8204, 0.1639, 0.6055], ["O", 0.9158, 0.0747, 0.6876], ["Sr", 0.5635, 0.3035, 0.943], ["O", 0.1497, 0.9491, 0.9063], ["O", 0.538, 0.9242, 0.6795], ["Sr", 0.795, 0.427, 0.7557], ["Y", 0.1034, 0.3593, 0.7767], ["Y", 0.3026, 0.6255, 0.8738], ["Sr", 0.6038, 0.891, 0.8434], ["Sr", 0.5928, 0.4946, 0.8762], ["Sr", 0.2145, 0.8807, 0.766], ["O", 0.0379, 0.2052, 0.8104], ["O", 0.1227, 0.0934, 0.8572], ["O", 0.7575, 0.2517, 0.9218], ["O", 0.822, 0.6928, 0.8997], ["O", 0.6105, 0.8134, 0.798], ["O", 0.5871, 0.3002, 0.6622], ["Y", 0.0035, 0.6155, 0.8244], ["Y", 0.044, 0.9961, 0.8144], ["O", 0.6722, 0.8672, 0.9668], ["O", 0.4772, 0.9906, 0.6061], ["Sr", 0.1303, 0.5702, 0.6382], ["O", 0.7625, 0.5133, 0.8332], ["O", 0.063, 0.861, 0.7271], ["O", 0.2247, 0.8015, 0.6675], ["Sr", 0.5403, 0.8261, 0.6316], ["Y", 0.3475, 0.4998, 0.9356], ["Sr", 0.536, 0.1381, 0.7001], ["Y", 0.3402, 0.746, 0.7027], ["O", 0.5206, 0.5296, 0.6031], ["O", 0.3676, 0.8563, 0.877], ["O", 0.8052, 0.5881, 0.7188], ["Y", 0.6371, 0.2741, 0.8259], ["O", 0.9992, 0.9888, 0.9656], ["Y", 0.9418, 0.9133, 0.8818], ["O", 0.9641, 0.4867, 0.6026], ["O", 0.322, 0.1459, 0.6023], ["O", 0.0149, 0.5141, 0.7859], ["Y", 0.2821, 0.0052, 0.8652], ["O", 0.2117, 0.1035, 0.6576], ["O", 0.1642, 0.4906, 0.9103], ["O", 0.2448, 0.1023, 0.7884], ["O", 0.1007, 0.5133, 0.849], ["O", 0.5212, 0.0231, 0.9637], ["O", 0.9256, 0.7835, 0.7912], ["Sr", 0.6556, 0.024, 0.7633], ["O", 0.4093, 0.3524, 0.9142], ["O", 0.8258, 0.6435, 0.9663], ["O", 0.6875, 0.7248, 0.663], ["Sr", 0.4791, 0.66, 0.7582], ["O", 0.1344, 0.8264, 0.6039], ["Y", 0.7029, 0.8778, 0.694], ["Sr", 0.99, 0.1398, 0.638], ["O", 0.6432, 0.5562, 0.7709], ["O", 0.4798, 0.6991, 0.912], ["Sr", 0.3492, 0.8317, 0.9323], ["Sr", 0.3997, 0.3293, 0.6337], ["Y", 0.7128, 0.0384, 0.9357], ["O", 0.5115, 0.4989, 0.9657], ["O", 0.7286, 0.8651, 0.7389], ["Sr", 0.7714, 0.6564, 0.6247], ["O", 0.7254, 0.8432, 0.602], ["O", 0.1, 0.5585, 0.7068], ["O", 0.6615, 0.365, 0.6029], ["O", 0.4554, 0.579, 0.8508], ["Sr", 0.2979, 0.3282, 0.831], ["Y", 0.4245, 0.2959, 0.7674], ["Sr", 0.9968, 0.6879, 0.9315], ["O", 0.8501, 0.1723, 0.9676], ["Sr", 0.9598, 0.2446, 0.8549], ["O", 0.1759, 0.8323, 0.9649], ["Y", 0.783, 0.3402, 0.637], ["Y", 0.9811, 0.3432, 0.9363], ["O", 0.5901, 0.2352, 0.7826], ["Y", 0.7041, 0.6791, 0.8109], ["O", 0.4184, 0.2577, 0.7246], ["O", 0.1708, 0.3227, 0.6054], ["O", 0.4069, 0.8644, 0.7426], ["O", 0.9612, 0.3287, 0.6585]]}, "definitions": "The barrier for holes is the channel's valence edge less the insulator's, and that for electrons is the insulator's conduction edge less the channel's. By our own rule, the glass's valence edge passes over one filled level for every 20 anions, which in oxides usually puts it 0.2 to 0.7 eV under the highest, and with nitrogen can put it further. Its conduction edge passes over up to as many empty levels that are spread over fewer than ten atoms.", "run_times": ["r²SCAN and HSE06 on the channel's crystal (8 atoms): 8 s on 16 vCPUs (Intel Xeon).", "melt, quench and vibrations of the glass with PET-MAD, 6 runs (99 atoms): 1,031 to 2,502 s each on 4 vCPUs (AMD EPYC).", "r²SCAN relaxation of the glass in the DFT code, 6 runs (99 atoms): 324 to 626 s each on 16 vCPUs (AMD EPYC, Intel Xeon).", "levels of the glass in the DFT code, once with HSE06 and twice with dielectric-dependent PBE0, 6 runs (99 atoms): 222 to 485 s each on 16 vCPUs (AMD EPYC, Intel Xeon).", "melt and quench of the insulator on the channel with PET-MAD, 10 runs (270 atoms): 1,021 to 1,315 s each on 16 vCPUs (AMD EPYC).", "r²SCAN relaxation of the stack in the DFT code, 10 runs (366 atoms): 287 to 1,108 s each on 16 vCPUs (Intel Xeon)."]}